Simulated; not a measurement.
{"material": "amorphous SiO₂/largely crystalline HfO₂ with an oxide layer of 75% Gd and 25% Ra", "family": "dipole layers between amorphous silica and largely crystalline hafnia", "design": {"dopant": "Gd", "codopant": "Ra", "share": 25}, "added_cations_1e14_per_cm2": {"Gd": 5.44, "Ra": 1.81}, "method": "Learned potentials made this structure. NEP89 quenched the two films, and PET-MAD relaxed them, and then, with every mass set to 25 u, melted the middle of the stack at 5000 K, held it at 3200 K for 4.5 ps, cooled it to 1400 K in 9 ps and then to 100 K, and relaxed it. r²SCAN in VASP at 420 eV (PAW, Γ point, dipole correction) then relaxed it for up to 12 steps, towards 0.12 eV/Å. Atoms tagged 0 stayed where the potentials put them, and those tagged 2 moved as one body. A threshold shift is the vacuum step of a blank, which is the same stack with a layer of HfO₂, less this stack's. The learned potential is poor for open 4f shells, so it melted Y in place of Gd, and only the DFT relaxation tells the two apart. There Gd is trivalent, with its 4f electrons held in the core, so their levels are left out of the gap. Our DFT code has no PAW file of Eu, Gd or Yb with 4f in the core, so VASP calculated these cells. The undoped ones are our DFT code's.", "check_against_measurements": "This method missed its check: for six elements, differences between mean shifts were 0.32 V off, where 0.25 was allowed and predicting no change gives 0.44. That supports a large change's direction, and not its size. The other quantities are unchecked. Measured with Gd alone, in other stacks: about −0.35 V from a cap of unknown dose, though +0.11 V without the gate's silicon overlayer (Caraveo-Frescas et al., Applied Physics Letters, 2012). No measured shift was compared for Ra.", "limits": "There is no silicon channel, gate metal or fixed charge, and the layer was put at the interface by hand. The potentials have no explicit long-range electrostatics. PET-MAD's energies favour large dipoles more than r²SCAN's do, so it probably exaggerates differences between layers. The slab's free faces can set its gap. The melt's height is fixed by an assumed volume for each oxide, which the added thickness mostly repeats.", "note": "This is one small glass. Its step scatters from glass to glass by 0.6 to 1.2 V, depending on the layer, so only the mean of many is a prediction. A state's shares are of its weight inside VASP's PAW spheres, and another division would give other shares.", "zero_of_the_shifts": "The blank only adds HfO₂ to HfO₂, which should shift nothing, yet its vacuum step lies 0.26 ± 0.05 V from that of the stack with no layer, for an unknown cause. So the zero of these shifts is unsure by about that much, and those from the blank were mostly more negative than the measured ones.", "threshold_shift_of_all_cells_V": {"mean": -0.665, "standard_error": 0.073, "cells": 128, "mean_from_the_stack_with_no_layer": -0.4}, "r2SCAN": {"vacuum_step_hafnia_less_silica_eV": -1.174, "slab_gap_eV": 4.125, "highest_filled_state_shares": {"Si": 0.0, "O": 0.91, "Hf": 0.06, "Gd": 0.02, "Ra": 0.01}, "lowest_empty_state_shares": {"Si": 0.0, "O": 0.14, "Hf": 0.85, "Gd": 0.0, "Ra": 0.0}, "threshold_shift_V": -0.093, "largest_force_left_eV_per_angstrom": 1.686, "dopants": {"Gd": {"effective_coordination_number": 5.06, "oxygen_bond_angstrom": 2.266, "share_of_its_oxygens_on_Si": 0.44, "share_of_its_oxygens_on_Hf": 0.64}, "Ra": {"effective_coordination_number": 6.32, "oxygen_bond_angstrom": 2.742, "share_of_its_oxygens_on_Si": 0.15, "share_of_its_oxygens_on_Hf": 0.85}}, "Si_O_Si_bridges": 44, "oxygens_on_one_Si": 9, "O_O_bonds": 0}, "structure_from_the_learned_potentials": {"cell_angstrom": [10.5, 10.5, 30.0], "elements": "Si O Si O O O O O O Si O O Si O O O Si O O O Si O O O Si O O O O O Si O Si Si Si Si Si Si O O O O O Si Si O O O Si O O Si O Si Si O O Si O Si O O O O Si O O O O O Si O O O O Hf O O O O Hf O O Hf O Hf Hf O O O O O Hf O Hf O Hf O Hf Hf Hf O Hf O Hf O Hf O Hf O O Hf O O Hf O Hf O O O O O O Hf Hf Hf Hf O O O O Hf O O O O O O O O O Hf O O O Gd O Ra O Gd O O Gd O O O Gd O O Ra Gd Gd O", "tags": "1101011001111011100000001111101011110001110010010010100110011011100100011222211212221212111121121112121222112221121122111211122112222222111122121111111111111111111", "positions_angstrom": [[1.002, 6.426, 15.561], [9.973, 2.724, 12.248], [9.562, 9.841, 6.73], [7.585, 6.475, 10.662], [8.583, 8.67, 6.122], [0.683, 7.349, 14.252], [1.757, 1.635, 12.391], [3.155, 3.699, 8.286], [9.185, 4.072, 6.026], [4.69, 4.228, 10.952], [2.451, 0.39, 10.176], [10.428, 0.469, 10.76], [7.471, 7.989, 10.032], [2.905, 9.26, 8.018], [2.394, 9.42, 14.094], [5.577, 3.364, 9.953], [2.495, 9.366, 9.588], [1.441, 1.63, 7.721], [7.373, 2.01, 6.205], [2.531, 6.176, 7.735], [7.741, 3.559, 6.657], [5.068, 5.57, 8.015], [2.299, 7.861, 5.795], [6.284, 1.317, 8.477], [1.297, 1.361, 10.826], [1.332, 2.765, 10.016], [8.853, 8.797, 10.428], [5.567, 5.173, 11.927], [4.37, 7.422, 12.636], [8.574, 0.166, 7.747], [4.703, 8.555, 11.556], [7.752, 3.458, 8.312], [0.816, 8.933, 13.824], [6.863, 2.576, 9.344], [8.401, 2.74, 11.966], [3.886, 10.184, 13.853], [7.122, 0.737, 7.22], [2.515, 6.272, 6.118], [0.587, 4.054, 7.741], [5.25, 7.419, 16.417], [4.499, 9.957, 12.376], [3.672, 5.264, 10.196], [2.121, 0.061, 5.817], [1.067, 1.28, 6.152], [7.151, 5.699, 12.037], [4.037, 5.784, 5.641], [10.129, 0.573, 5.818], [1.003, 8.738, 9.845], [3.575, 5.255, 8.57], [0.416, 9.106, 7.242], [7.9, 4.285, 12.146], [7.108, 8.424, 6.821], [2.6, 6.125, 15.553], [5.492, 5.781, 6.455], [1.964, 9.177, 6.692], [6.163, 8.596, 10.794], [3.605, 8.508, 10.36], [1.657, 3.068, 8.457], [7.347, 8.009, 8.381], [2.94, 2.498, 13.115], [7.312, 6.588, 13.362], [6.373, 9.893, 6.662], [10.358, 9.895, 14.706], [3.849, 3.321, 12.01], [10.332, 9.332, 10.798], [0.985, 2.749, 5.443], [1.237, 5.369, 5.57], [7.846, 2.178, 10.54], [6.233, 7.219, 6.189], [6.572, 4.59, 6.129], [0.334, 4.105, 6.14], [0.304, 8.953, 12.306], [5.578, 0.713, 19.886], [2.414, 8.235, 22.736], [0.651, 3.302, 24.552], [4.163, 7.122, 23.023], [5.909, 5.715, 22.537], [1.203, 10.18, 17.338], [8.85, 2.513, 15.657], [7.667, 0.495, 24.488], [6.056, 9.374, 20.646], [4.159, 3.306, 24.55], [0.658, 0.493, 24.494], [4.157, 1.871, 23.025], [3.76, 1.334, 13.905], [0.663, 7.119, 23.03], [9.412, 3.846, 20.415], [7.655, 3.304, 24.547], [6.081, 2.943, 18.746], [9.484, 7.985, 18.87], [7.629, 7.852, 20.99], [4.123, 10.101, 17.642], [9.405, 4.454, 24.125], [9.001, 2.705, 18.715], [6.108, 3.49, 20.623], [2.401, 0.458, 22.54], [7.571, 1.221, 18.942], [2.583, 1.771, 19.083], [6.764, 6.516, 15.302], [2.405, 4.454, 24.125], [2.241, 8.956, 20.623], [5.907, 2.986, 22.73], [9.407, 8.96, 20.569], [4.156, 5.745, 24.491], [0.653, 1.868, 23.023], [4.169, 8.554, 24.551], [9.44, 3.879, 16.944], [0.492, 2.29, 20.606], [5.908, 4.455, 24.119], [7.663, 8.554, 24.549], [5.914, 8.238, 22.728], [5.938, 9.302, 16.796], [2.422, 7.96, 18.961], [9.406, 5.714, 22.544], [2.221, 3.478, 20.274], [5.395, 5.126, 14.839], [9.416, 9.707, 24.12], [9.416, 8.236, 22.736], [4.122, 3.179, 20.933], [0.674, 4.786, 20.692], [7.957, 10.285, 20.325], [0.668, 8.551, 24.557], [2.372, 4.671, 18.669], [4.457, 1.449, 18.294], [0.559, 1.122, 18.578], [7.658, 1.87, 23.019], [5.916, 9.704, 24.12], [7.576, 4.796, 20.587], [4.203, 8.612, 20.973], [5.91, 0.462, 22.537], [7.654, 5.747, 24.497], [7.663, 7.121, 23.024], [4.16, 0.495, 24.493], [2.404, 2.982, 22.74], [9.412, 0.461, 22.533], [2.399, 5.71, 22.541], [7.675, 2.261, 20.922], [4.097, 2.596, 16.732], [7.677, 8.347, 16.132], [0.708, 7.642, 20.979], [0.657, 5.743, 24.502], [2.414, 9.704, 24.125], [0.683, 2.693, 17.207], [9.405, 2.989, 22.731], [4.846, 9.786, 15.061], [9.695, 9.091, 16.868], [0.292, 5.006, 15.823], [7.186, 6.437, 18.698], [0.658, 10.131, 20.148], [2.426, 3.868, 16.564], [9.571, 5.088, 18.668], [2.54, 3.64, 14.169], [3.784, 5.678, 13.685], [7.856, 5.206, 16.323], [0.734, 7.394, 16.835], [6.506, 0.775, 17.238], [2.74, 8.664, 16.947], [9.221, 0.285, 18.089], [7.844, 1.753, 13.146], [6.22, 2.596, 15.079], [0.808, 6.367, 19.095], [9.842, 1.55, 14.048], [6.221, 8.811, 18.745]]}, "structure_after_r2SCAN": {"cell_angstrom": [10.5, 10.5, 30.0], "elements": "Si O Si O O O O O O Si O O Si O O O Si O O O Si O O O Si O O O O O Si O Si Si Si Si Si Si O O O O O Si Si O O O Si O O Si O Si Si O O Si O Si O O O O Si O O O O O Si O O O O Hf O O O O Hf O O Hf O Hf Hf O O O O O Hf O Hf O Hf O Hf Hf Hf O Hf O Hf O Hf O Hf O O Hf O O Hf O Hf O O O O O O Hf Hf Hf Hf O O O O Hf O O O O O O O O O Hf O O O Gd O Ra O Gd O O Gd O O O Gd O O Ra Gd Gd O", "tags": "1101011001111011100000001111101011110001110010010010100110011011100100011222211212221212111121121112121222112221121122111211122112222222111122121111111111111111111", "positions_angstrom": [[1.224, 6.557, 15.501], [10.272, 2.507, 11.787], [9.562, 9.841, 6.73], [7.643, 6.446, 10.586], [8.583, 8.67, 6.122], [0.812, 7.431, 14.186], [1.827, 1.642, 12.462], [3.155, 3.699, 8.286], [9.185, 4.072, 6.026], [4.777, 4.23, 10.943], [2.245, 0.53, 10.221], [10.32, 0.438, 10.697], [7.533, 7.971, 10.008], [2.905, 9.26, 8.018], [2.526, 9.47, 13.957], [5.59, 3.329, 9.929], [2.485, 9.535, 9.6], [1.441, 1.63, 7.721], [7.373, 2.01, 6.205], [2.531, 6.176, 7.735], [7.741, 3.559, 6.657], [5.068, 5.57, 8.015], [2.299, 7.861, 5.795], [6.284, 1.317, 8.477], [1.028, 1.554, 10.947], [1.336, 2.873, 10.009], [8.923, 8.72, 10.393], [5.779, 5.07, 11.908], [4.489, 7.438, 12.516], [8.574, 0.166, 7.747], [4.81, 8.644, 11.514], [7.752, 3.458, 8.312], [0.948, 9.001, 13.728], [6.872, 2.557, 9.331], [8.642, 2.685, 11.788], [4.015, 10.237, 13.842], [7.122, 0.737, 7.22], [2.515, 6.272, 6.118], [0.587, 4.054, 7.741], [5.517, 7.497, 16.447], [4.75, 10.006, 12.426], [3.76, 5.282, 10.201], [2.121, 0.061, 5.817], [1.067, 1.28, 6.152], [7.359, 5.632, 11.971], [4.037, 5.784, 5.641], [10.129, 0.573, 5.818], [1.061, 8.738, 9.812], [3.575, 5.255, 8.57], [0.416, 9.106, 7.242], [8.258, 4.273, 11.961], [7.108, 8.424, 6.821], [2.824, 6.273, 15.453], [5.492, 5.781, 6.455], [1.964, 9.177, 6.692], [6.262, 8.629, 10.766], [3.672, 8.764, 10.371], [1.657, 3.068, 8.457], [7.347, 8.009, 8.381], [3.036, 2.511, 13.128], [7.546, 6.498, 13.309], [6.373, 9.893, 6.662], [10.56, 10.021, 14.623], [3.907, 3.386, 12.032], [10.374, 9.314, 10.743], [0.985, 2.749, 5.443], [1.237, 5.369, 5.57], [7.853, 2.099, 10.502], [6.233, 7.219, 6.189], [6.572, 4.59, 6.129], [0.334, 4.105, 6.14], [0.377, 8.98, 12.248], [5.916, 0.895, 19.791], [2.731, 8.573, 22.627], [0.968, 3.64, 24.442], [4.48, 7.46, 22.914], [6.226, 6.053, 22.428], [1.492, 10.37, 17.192], [9.176, 2.632, 15.588], [7.984, 0.833, 24.379], [6.393, 9.563, 20.576], [4.476, 3.644, 24.441], [0.974, 0.831, 24.385], [4.474, 2.209, 22.916], [3.912, 1.381, 13.895], [0.98, 7.457, 22.921], [9.699, 4.001, 20.298], [7.972, 3.643, 24.438], [6.385, 3.069, 18.6], [9.794, 8.149, 18.792], [7.956, 8.072, 20.901], [4.403, 10.2, 17.699], [9.722, 4.792, 24.016], [9.239, 2.858, 18.61], [6.415, 3.593, 20.478], [2.718, 0.796, 22.431], [7.864, 1.357, 18.835], [2.881, 1.943, 18.981], [6.952, 6.58, 15.254], [2.722, 4.792, 24.016], [2.581, 9.139, 20.459], [6.224, 3.324, 22.621], [9.727, 9.166, 20.444], [4.472, 6.084, 24.382], [0.97, 2.206, 22.914], [4.486, 8.892, 24.442], [9.683, 4.022, 16.881], [0.787, 2.473, 20.502], [6.225, 4.794, 24.01], [7.98, 8.892, 24.44], [6.23, 8.576, 22.619], [6.192, 9.388, 16.781], [2.729, 8.139, 18.829], [9.723, 6.052, 22.435], [2.515, 3.627, 20.195], [5.536, 5.252, 14.788], [9.733, 10.045, 24.012], [9.734, 8.574, 22.627], [4.428, 3.268, 20.834], [0.973, 4.937, 20.617], [8.268, 10.476, 20.257], [0.985, 8.889, 24.448], [2.73, 4.843, 18.634], [4.746, 1.57, 18.215], [0.882, 1.262, 18.459], [7.975, 2.208, 22.91], [6.233, 10.042, 24.011], [7.864, 4.91, 20.528], [4.527, 8.768, 20.874], [6.227, 0.8, 22.428], [7.971, 6.085, 24.388], [7.98, 7.46, 22.915], [4.477, 0.833, 24.384], [2.721, 3.32, 22.63], [9.728, 0.799, 22.424], [2.716, 6.048, 22.432], [7.989, 2.423, 20.814], [4.374, 2.66, 16.633], [7.883, 8.451, 16.012], [1.031, 7.88, 20.881], [0.974, 6.081, 24.393], [2.731, 10.042, 24.016], [0.947, 2.876, 17.175], [9.722, 3.327, 22.622], [4.817, 9.764, 15.142], [9.916, 9.224, 16.78], [0.504, 5.156, 15.784], [7.467, 6.58, 18.645], [0.992, 10.311, 20.013], [2.725, 3.992, 16.534], [9.849, 5.225, 18.587], [2.58, 3.647, 14.165], [3.913, 5.681, 13.563], [8.055, 5.271, 16.232], [0.999, 7.558, 16.753], [6.789, 0.852, 17.144], [3.056, 8.814, 16.736], [9.532, 0.423, 18.054], [8.227, 1.842, 13.109], [6.536, 2.732, 15.056], [1.105, 6.535, 19.021], [10.212, 1.686, 14.004], [6.565, 8.991, 18.688]]}, "run_times": ["melt and quench of 2 cells with the learned potential PET-MAD, 64 runs (163 atoms): 2,218 to 5,334 s each on 4 vCPUs (AMD EPYC, Intel Xeon).", "r²SCAN relaxation in VASP, 128 runs (163 atoms): 1,166 to 4,806 s each on 16 vCPUs (AMD EPYC, Intel Xeon).", "HSE06 single point in VASP, 4 runs (163 atoms): 1,309 to 2,585 s each on 16 vCPUs (AMD EPYC, Intel Xeon)."]}